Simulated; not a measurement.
{"formula": "CdGaAsS", "space_group": "R3m", "property": "point defect", "of": {"defect": "Mg on Ga's site"}, "method": {"name": "r²SCAN supercell at one k-point, searched from several starting structures in PBEsol, corrected for its size, and set against HSE06's band edges", "program": "VASP 6.6.1, with our DFT code for the band edges and the permittivity, and pydefect 0.10.1 for the correction", "known_error": "Twenty-four acceptors' levels were 0.26 eV from measured ones on average, and mostly too deep; formation energies were 0.5 eV off for Schottky and Frenkel pairs, nearly all in halides, and a like calculation of neutral oxygen vacancies was 0.8 eV off."}, "notes": ["Charges from +1 to −1 were calculated, in a supercell of 48 atoms whose images lie 10.8 Å apart. There, at one mean-value k-point, away from Γ, VASP relaxed ten defect structures with PBEsol, and then, with r²SCAN, the best at each charge that the defect held. A relaxation stops, often at its first step in the second functional, once it is predicted to gain under 4 meV more in the first or 8 meV in the second, and that gain is counted. One that runs out of steps may have up to 50 meV left. The size correction (after Kumagai and Oba) uses a static permittivity of 11.3 to 11.7 by axis.", "Only the nearest neighbours are listed, so longer bonds may be left out."], "caution": "Some of these results are doubtful; see the notes after them.", "values": {"host_band_gap_eV": 1.39, "stable_charges": [0, -1], "transition_levels": [{"charges": "0/-1", "above_valence_band_eV": 0.04, "below_conduction_band_eV": 1.35, "kind": "shallow acceptor"}], "formation_energy_with_fermi_level_at_valence_band_top_eV": {"0": 1.83, "-1": 1.87}, "formation_energy_with_fermi_level_in_mid_gap_eV": 1.18, "growth_for_these_energies": {"favours_the_defect": "most", "chemical_potentials_from_elements_at_0_K_eV": {"Mg": -1.97, "Ga": -0.8}, "in_equilibrium_with": ["the phases into which the crystal would decompose, in its place", "solid GaAs from the Materials Project", "solid CdS from the Materials Project", "solid Cd₃As₂ from the Materials Project", "solid CdAs₂ from the Materials Project", "solid MgS from the Materials Project"]}}, "structure": {"cell": {"a": 4.05, "c": 20.212}, "sites": [["Cd", "3a", 0, 0, 0], ["Ga", "3a", 0, 0, 0.4996], ["As", "3a", 0, 0, 0.8709], ["S", "3a", 0, 0, 0.3844]], "relaxed_in": "r²SCAN", "starting_structure": "a calculated one, made by putting other elements into a structure from the Materials Project or the Crystallography Open Database and relaxing it with the learned potential PET-OMat"}, "ground_state": {"method": "r²SCAN", "program": "our DFT code", "energy_above_hull_meV_per_atom": 12, "magnetic_order": "none"}, "notes_on_the_results": {"notes": ["Aligned by the mean electrostatic potential, HSE06's valence-band top lies 0.21 eV below r²SCAN's, and its conduction-band bottom 0.20 eV above r²SCAN's, whose gap is 0.98 eV with the supercell's settings. Unless it is said below, a deep level stays put while those edges move, so its depth changes by that edge's shift.", "The level (0/−1) is shallow: no deeper state of its hole was found by a search that began in PBEsol, and a hydrogen-like model with a calculated band mass of 0.39 free-electron masses binds it by roughly 0.04 eV.", "At a charge of −1, it has 1 S at 2.38 Å and 3 As at 2.55 Å, where Ga had 1 S at 2.33 Å and 3 As at 2.46 Å.", "These energies put the crystal 12 meV per atom above its competing phases of other formulas, which is within the functional's error, so it is taken as level with them, which narrows the chemical potentials' range or fixes them.", "With the Fermi level at the valence-band top, the formation energy is 3.63 eV at a charge of +1. By these runs that charge is never stable, and in a larger cell the defect may not keep it.", "The remaining notes are on the crystal's structure and ground state.", "At its size, the gap in r²SCAN is typically 20 to 40% too narrow, by our tests, and can be under half the real one."]}, "run_times": {"this_property": ["Our DFT code, r²SCAN single point (4 atoms, 108 k-points): 4 s on 4 vCPUs (AMD EPYC 9R45).", "Our DFT code, HSE06 single point with band energies (4 atoms, 196 k-points, bands at 2 k-points): 58 s on 16 vCPUs (Intel Xeon).", "Our DFT code, r²SCAN single point with band energies (4 atoms, 196 k-points, bands at 4 k-points): 4 s on 4 vCPUs (AMD EPYC).", "Our DFT code, r²SCAN DFPT Γ-point phonons, permittivity and Born charges with their ground state (4 atoms, 256 k-points, further k-points of its own for the field's response): 25 s on 16 vCPUs (AMD EPYC).", "pydefect, finite-size charge corrections, 9 runs: 2 s each on 4 vCPUs (AMD EPYC), summing to 18 s.", "Its runs, timed or not, include those on the perfect crystal, and any on an element, but not those behind its hull of competing phases."]}}